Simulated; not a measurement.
{"formula": "Ti3VGa2N2", "space_group": "P3m1", "property": "relaxed structure and formation energy", "method": {"name": "r²SCAN", "program": "dft", "known_error": "On magnetic metals in our tests, it missed measured formation enthalpies by 0.08 eV per atom and volumes by 2% on average. Its competing phases and elements may have used one too. Put on one zero, their energies agreed within 0.13 meV per atom in nine of ten, but about one magnetic run in fifty ended in another state."}, "notes": ["A learned potential took the relaxation's first steps, and DFT finished it. No distortion of lower symmetry was looked for, except any that an order of spins or orbitals brings, so the crystal may be unstable against one.", "The hull is built from a list of measured and predicted phases of these elements, in the same method. Most of those were relaxed by a learned potential and then loosely by DFT, which in a few left the potential's cell as it was.", "In our tests the cohesive energies of 22 transition metals missed by 0.4 eV per atom on average, and a compound carries its elements' errors in proportion.", "The states at the Fermi level are averaged over about 0.1 eV.", "A label such as Ti1 counts that element's sites, in the structure's order.", "Our list of phases has no other structure of this formula, so none was compared.", "r²SCAN can give a metal moments that are too large, or that the real one lacks, and can choose the wrong order."], "structure": {"cell": {"a": 2.975, "c": 13.148}, "sites": [["Ti", "1a", 0, 0, 0], ["Ti", "1a", 0, 0, 0.3298], ["Ti", "1b", "1/3", "2/3", 0.5069], ["V", "1b", "1/3", "2/3", 0.8305], ["Ga", "1a", 0, 0, 0.6719], ["Ga", "1b", "1/3", "2/3", 0.165], ["N", "1c", "2/3", "1/3", 0.4181], ["N", "1c", "2/3", "1/3", 0.9136]], "relaxed_in": "r²SCAN", "before_relaxation": {"source": "a calculated one, made by putting other elements into a structure from the Materials Project or the Crystallography Open Database and relaxing it with the learned potential PET-OMat", "space_group": "P3m1", "cell": {"a": 2.999, "c": 13.17}, "sites": [["Ti", "1a", 0, 0, 0], ["Ti", "1a", 0, 0, 0.3341], ["Ti", "1b", "1/3", "2/3", 0.5098], ["V", "1b", "1/3", "2/3", 0.8341], ["Ga", "1a", 0, 0, 0.6763], ["Ga", "1b", "1/3", "2/3", 0.1671], ["N", "1c", "2/3", "1/3", 0.4217], ["N", "1c", "2/3", "1/3", 0.914]]}}, "values": {"formation_energy_eV_per_atom": -1.209, "energy_above_hull_meV_per_atom": 24, "cohesive_energy_eV_per_atom": 5.46, "band_gap_eV": 0.0, "states_at_fermi_level_per_eV_per_atom": 0.38, "unenhanced_sommerfeld_coefficient_mJ_per_K2_per_mol_of_atoms": 0.9, "density_g_per_cm3": 5.97, "volume_Å3_per_atom": 12.6, "magnetic_order": "antiferromagnetic", "kind_of_order_is_decided_in_this_method": true, "net_moment_μB_per_formula_unit": 0.0, "dimensions_of_bonding": 3, "is_polar": true, "nearest_neighbours_Å": {"V–N": 2.04, "Ti–N": 2.06, "V–Ga": 2.7, "Ti–Ga": 2.77}, "neighbours": {"Ti1": "3 N at 2.06 Å, 3 Ga at 2.77 Å, 3 V at 2.81 Å and 6 Ti at 2.97 Å", "Ti2 and Ti3": "3 N at 2.07 to 2.08 Å, 3 Ga at 2.77 Å and 9 Ti at 2.89 to 2.97 Å", "V": "3 N at 2.04 Å, 3 Ga at 2.70 Å, 3 Ti at 2.81 Å and 6 V at 2.97 Å", "Ga1": "3 V at 2.70 Å, 3 Ti at 2.77 Å and 6 Ga at 2.97 Å [anticuboctahedron]", "Ga2": "6 Ti at 2.77 Å and 6 Ga at 2.97 Å [anticuboctahedron]", "N1": "6 Ti (3 at 2.07 and 3 at 2.08 Å) [NTi₆ octahedron]", "N2": "3 V at 2.04 Å and 3 Ti at 2.06 Å [NV₃Ti₃ octahedron, angles 87 to 94°]"}, "lowest_mixture_of_other_formulas": [{"formula": "GaTi4N3", "space_group": "P6_3/mmc", "share_of_atoms": 0.5, "formation_energy_eV_per_atom": -1.653, "structure_is_by_analogy": true}, {"formula": "VGa", "space_group": "P4/mmm", "share_of_atoms": 0.25, "formation_energy_eV_per_atom": -0.301, "structure_is_by_analogy": true}, {"formula": "Ti2GaN", "space_group": "P6_3/mmc", "share_of_atoms": 0.25, "formation_energy_eV_per_atom": -1.325, "structure_is_from": "the Materials Project"}], "energy_above_that_mixture_meV_per_atom": 24}, "notes_on_the_results": {"notes": ["Through its 3 N, Ti1 shares edges with 3 V, and corners with 6 Ti (Ti–N–Ti 92°) and 3 V. Through their 3 N, Ti2 and Ti3 each share edges with 3 Ti, and corners with 9 Ti (Ti–N–Ti 91 to 180°). Through its 3 N, V shares edges with 3 Ti, and corners with 3 Ti and 6 V (V–N–V 94°). That count leaves out Ga.", "The formation energy is relative to ω-Ti (lower in r²SCAN than its usual form), bcc V, α-Ga and N₂ molecules."]}, "run_times": {"relaxation_and_ground_state": ["r²SCAN single point, 10 runs: from 7 s (8 atoms, 128 k-points, spin-polarised) to 73 s (16 atoms, 216 k-points, spin-polarised, light settings) on 4 vCPUs, summing to 4.3 min.", "r²SCAN single point, 2 runs (32 atoms, 108 k-points, spin-polarised, light settings): 52 to 66 s each on 16 vCPUs (AMD EPYC).", "r²SCAN single point, 2 runs (spin-polarised): 4 s (16 atoms, 432 k-points) and 4 s (32 atoms, 144 k-points, light settings) on one H100 GPU.", "r²SCAN relaxation (8 atoms, 441 k-points, spin-polarised, 6 steps): 29 s on 4 vCPUs (Intel Xeon 6975P-C).", "r²SCAN relaxation (16 atoms, 180 k-points, spin-polarised, 5 steps): 28 s on 16 vCPUs (AMD EPYC).", "r²SCAN single point with band energies (16 atoms, 432 k-points, bands at 315 k-points, spin-polarised): 61 s on 16 vCPUs (AMD EPYC).", "Together these used 75 vCPU-minutes and 8 s of an H100."]}}